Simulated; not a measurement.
{"formula": "CdSe", "space_group": "P6_3mc", "property": "the optical frequencies, with the atoms that move in each", "method": {"name": "lattice dynamics at Γ, starting from the crystal as relaxed in LAK", "program": "VASP 6.6.1", "run_in": "LAK", "as_run": ["VASP calculated the vibrations at Γ from displacements in LAK, for the relaxed crystal."], "in_general": "The harmonic frequencies at the zone centre of the primitive cell are calculated in the ground state's own method and magnetic order, for a metal or an insulator. They leave out the longitudinal shift, anharmonicity and the rest of the zone, so they can't show that a crystal is stable. Against 15 or more crystals' measurements, r²SCAN's and HSE06's highest frequency was typically 2 or 3% off, more if soft. Our DFT code gives the force constants, or VASP the forces on displaced atoms, from which our own scripts take them. The scripts impose the crystal's symmetry and the acoustic sum rule, and find the modes."}, "notes": ["VASP calculated the vibrations at Γ from displacements in LAK, for the relaxed crystal."], "values": {"lowest_optical_vibration_at_Γ_in_cm⁻¹": 37, "highest_vibration_at_Γ_without_the_longitudinal_shift_in_cm⁻¹": 180}, "structure": {"cell": {"a": 4.408, "c": 7.203}, "sites": [["Cd", "2b", "1/3", "2/3", 0], ["Se", "2b", "1/3", "2/3", 0.3752]], "relaxed_in": "LAK", "starting_structure": "a measured one from the Crystallography Open Database"}, "notes_on_the_results": {"notes": ["Optical vibrations at Γ in cm⁻¹, each with the element that has the largest share of its kinetic energy: 37 (×2, 66% Cd), 123 (87% Cd), 157 (59% Se), 160 (×2, 59% Se), 163 (×2, 66% Se), 180 (87% Se). In a polar crystal these are the transverse frequencies.", "Each element's frequency in cm⁻¹, if one of its atoms moved in every primitive cell, all in step, with the other atoms held, as a root mean square over sites and directions: Cd 107 and Se 136. The root mean square of all the frequencies at Γ, with the three acoustic ones as zero, is 122 cm⁻¹."]}, "run_times": {"this_calculation": ["VASP, LAK forces in one displaced cell for Γ phonons, 8 runs (4 atoms): from 55 s (245 k-points) to 3.0 min (847 k-points) on 16 vCPUs, summing to 16 min."]}}